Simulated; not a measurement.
{"formula": "Y2Si2O7", "space_group": "C2/m", "property": "a calculation that gave no result", "of": {"calculation": "a search for hops in a learned potential", "settings": {"ion": "Y", "by": "interstitial"}}, "method": {"name": "a search for hops in a learned potential, for the crystal as relaxed in r²SCAN", "program": "UPET 0.3.1, and the DFT code"}, "notes": ["The remaining notes are on the crystal's structure and ground state.", "The gap in r²SCAN is typically 20 to 30% too narrow, by our tests."], "structure": {"cell": {"a": 6.884, "b": 8.992, "c": 4.732, "beta": 101.8}, "sites": [["Y", "4g", 0, 0.3065, 0], ["Si", "4i", 0.2179, 0, 0.4128], ["O", "2c", 0, 0, 0.5], ["O", "4i", 0.3798, 0, 0.7144], ["O", "8j", 0.2357, 0.1489, 0.2224]], "relaxed_in": "r²SCAN", "starting_structure": "a measured one from the Crystallography Open Database"}, "ground_state": {"method": "r²SCAN", "program": "dft", "energy_above_hull_meV_per_atom": 0, "magnetic_order": "none"}, "notes_on_the_results": {"notes": ["No barrier is given for interstitial Y, since the search in the learned potential failed to reach the saddle of a hop that may decide the barrier, and a second search, in PET-OMat, gave no sound path either. So DFT had no sound path to calculate. The search ran in the learned potential PET-MAD, in a supercell of 55 atoms that repeats every 9.0 Å, with the crystal's lattice held. The interstitial and its saddles were then relaxed again in a cell of 275 atoms (15.9 Å), whose energies are given. The potential has no notion of charge. The interstitial is at (0.50, 0.21, 0.50), with 7 O at 2.37 to 2.61 Å and 4 Si at 2.99 to 3.11 Å. Energies are counted from the interstitial's lowest form. The lowest hop is one in which 2 atoms move together, by 2.38 and 2.37 Å, with its saddle at 0.35 eV in the smaller cell. A saddle that is given only for the smaller cell couldn't be followed into the larger. Of 8 candidate hops, 1 was followed to a saddle. As the potential relaxes them, without DFT, the hops that it followed to a saddle cross the crystal along c at 0.35 eV, which fails a check and may be far off. That figure doesn't count as a value. Halfway along, and roughly relaxed by the potential in the smaller cell, one hop whose saddle wasn't reached lies at 1.51 eV. The search broke down there, so that is no result. Its band had its highest image at 19.74 eV when given up, which is no result either. The search was then repeated with PET-OMat as the potential. As the potential relaxes them, without DFT, the hops that it followed to a saddle cross the crystal along c at 0.27 eV, which fails a check and may be far off. That figure doesn't count as a value. Halfway along, and roughly relaxed by the potential in the smaller cell, one hop whose saddle wasn't reached lies at −0.12 eV (under the lowest form that was found). The search broke down there, so that is no result. Its band had its highest image at 43.33 eV when given up, which is no result either. Every barrier, place, length and energy here, but the perfect crystal's, comes from structures that the learned potential relaxed and DFT didn't. Fixed settings of the search for hops, unless a run says otherwise: BFGS relaxes the defect's forms to 0.015 eV/Å or for 150 steps, whichever comes first. A band starts with 5 to 9 images between its ends, and has springs of 1 eV/Å² and the improved tangent. FIRE moves it to 0.3 eV/Å or for 25 steps, and then, with its top image climbing and looser limits for the others, to 0.04 eV/Å or for 80 steps. A band that passes a resting place is split there. A top image that hasn't settled is then moved on its own, by BFGS. A hop is given up if its ends relax to other places, if over 0.12 eV/Å is left on its top image, or if an atom jumps over 2.2 Å between images. In a larger cell BFGS relaxes each form and saddle to 0.01 eV/Å or for 110 steps, with a saddle kept from moving along its band. Any band still running 120 minutes into the search is stopped, and so is any relaxation at 180 minutes. Within one search, any second potential only recalculates the energies, with no atom moved, and its figures aren't given here."]}, "run_times": {"this_calculation": ["The learned potential PET-MAD, relaxations and nudged elastic bands for an interstitial's hops (56 atoms, at least 1 path, minima and saddles relaxed again with 276 atoms): 22 min on 16 vCPUs (AMD EPYC).", "The learned potential PET-OMat, relaxations and nudged elastic bands for an interstitial's hops (56 atoms, at least 4 paths, minima and saddles relaxed again with 276 atoms): 26 min on 16 vCPUs (AMD EPYC).", "Together these used 13 vCPU-hours."]}}